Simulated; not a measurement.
{"step": "Ni(cyclo[CCHCHCHCH])(CH2CHCH2)* → Ni(CH2CHCH2)* + cyclo[CCHCHCHCH]*", "face": "NiSi₂(111)", "about": "Part of a network of reactions for the thermal atomic layer deposition of NiSi2 on itself. The slab was cut from the crystal at rev-vdW-DF2's lattice (a = 5.437 Å), and is 10.9 Å thick, with its lowest 50% of atoms held and Si outermost. In rev-vdW-DF2 it had the lowest surface energy of 18 endings of 9 low-index faces that aren't polar, each in its smallest cell, at chemical potentials midway between those of the film's equilibria with its two neighbouring solids. In rev-vdW-DF2's tests of this slab with Cl, CO and an adatom, a finer k-mesh than the energies' moved an energy of adsorption by up to 0.02 eV (2.5%), a wider cell (where the site was the same) by 0.009 eV (1.1%), and more held layers by 0.01 eV (1.2%), where the percentages are of those energies' mean size.", "method": "Plane-wave PAW DFT in our DFT code. rev-vdW-DF2 made the structures and vibrations, from starts that learned potentials proposed, and r²SCAN+rVV10, optB88-vdW and RPBE are single points on those structures. optB88-vdW is close kin to rev-vdW-DF2, so their agreement shows little, and RPBE has no dispersion, so it binds large fragments too weakly. A star marks what is adsorbed. Each fragment is alone in its cell on a clean face, where a film that grows is crowded and rough. Energies are electronic, with no zero-point energy unless they say so. The slab is Ni36Si72, with its lowest 54 atoms held, in a cell of 1.15 nm² by 30 Å, with a dipole correction. Its k-mesh is 2×2 shifted for structures and 3×3 shifted for energies, which are extrapolated from a Gaussian smearing of 0.2 eV. Each energy had a search for lower electronic states. rev-vdW-DF2's also tested for a magnet, and the other methods have spin only where it found one. Wavenumbers are with the slab held still, so by the reduced mass the stretch of a bond to one of its atoms is too low, by up to about half where that atom is much the lighter. Reactants and products are each at their lowest found, and apart, from runs that aren't among those timed here. Atoms count as bonded within 1.22 times the sum of their covalent radii plus 0.1 Å, and hollows of different stacking aren't told apart.", "search": "The learned potential PET-MAD began 32 scans, and refined the lowest, which it also tried at 24 other places. Another learned potential climbed from 32 copies of the lowest tops. A second search began from a low pose of Ni(cyclo[CCHCHCHCH])(CH2CHCH2)* that DFT had relaxed. DFT tried 3 of the lowest paths, and a lower one may exist. Moves between sites and conformers are taken to be faster than the step. One calculator jumped between all these structures, which is the likely cause of any warning on its trajectory's energy.", "known_errors": ["Against 15 barriers of small molecules on Ru, Rh, Ir and NiAl, derived from measurements (three are those of functionals that match molecular beams, one of them RPBE), the mean absolute error was 0.41 eV (46% of the mean size) in rev-vdW-DF2, 0.50 (55%) in r²SCAN+rVV10, 0.35 (39%) in optB88-vdW and 0.16 (18%) in RPBE. On average rev-vdW-DF2 put the 7 from the gas 0.56 eV (77%) too low, the 5 splittings on the surface 0.29 eV (31%) too low and the 3 recombinations 0.28 eV (22%) too high. In rev-vdW-DF2, 29 differences between them of over 0.2 eV (0.87 on average) were 58% off, and 86% had the right sign. So rev-vdW-DF2 missed our pass mark (0.2 eV and 25%, with differences under 50% off and 85% right in sign). RPBE met it. Trends between faces are barely tested. No measured case had a halogen, a precursor or a large ligand, or was on Mo or a silicide.", "In all 26 whole reactions that were checked against tabulated enthalpies (of metal halides, carbonyls and RuO₄), all four methods put the way from the gaseous precursor to the film too far uphill, by a mean 1.6 to 1.9 eV a molecule (47% to 57% of the mean size). Their spread doesn't show this error, and how it's shared among the steps is unknown.", "A random 162 steps were searched again on PET-MAD alone, about three times as hard and from another seed. In rev-vdW-DF2 its top was over 0.1 eV lower (about 14% of a typical barrier) in 24, and that much higher in 11. Only 10 of the lower ones were converged saddles that lead to the products, and those were at most 0.5 eV lower.", "As a test of the program alone, VASP made r²SCAN+rVV10 single points on the same structures for 1099 steps of smaller fragments without spin. Its barriers differed from our DFT code's by a mean 0.004 eV (0.6% of their mean size), and by at most 0.03."], "outcome": "The top is a saddle that was converged on DFT's forces, with a negative curvature along its mode. DFT relaxations from its two sides gave the structures before and after it. Those could stop at 0.05 eV/Å, so either may be a shelf and no true minimum.", "top_above_the_reactants_eV": {"rev-vdW-DF2": 0.52, "r²SCAN+rVV10": 0.77, "optB88-vdW": 0.48, "RPBE": 0.33, "range": "0.44 eV, 84% of their mean size (0.29 eV without RPBE)"}, "reaction_energy_eV": {"rev-vdW-DF2": -0.55, "r²SCAN+rVV10": -0.46, "optB88-vdW": -0.47, "RPBE": -0.69, "range": "0.23 eV, 42% of their mean size (0.09 eV without RPBE)", "signs": "agree"}, "rates": {"about": "By transition-state theory, at kT/h over the highest in free energy of the top and the two sides, with no tunnelling, diffusion or count of equivalent paths. Where two fragments meet, a constant is per site, and is to be multiplied by both coverages. The adsorbate's atoms vibrate harmonically on a rigid slab, with imaginary modes and those under 50 cm⁻¹ raised to that, which understates the entropy of what is loosely bound.", "°C": [200, 300, 400], "forward": {"rev-vdW-DF2_zero_point_change_to_the_top_eV": -0.04, "rev-vdW-DF2_prefactor_over_the_top_at_300_°C_per_s": "7.0e+13", "log10_rate_constant_per_s": {"rev-vdW-DF2": [8.6, 9.6, 10.3], "r²SCAN+rVV10": [5.9, 7.4, 8.4], "optB88-vdW": [9.0, 9.9, 10.6], "RPBE": [10.7, 11.3, 11.8], "range": [4.8, 3.9, 3.4], "range_without_RPBE": [3.1, 2.5, 2.2]}}, "backward": {"rev-vdW-DF2_zero_point_change_to_the_top_eV": -0.01, "rev-vdW-DF2_prefactor_over_the_top_at_300_°C_per_s": "2.2e+13", "log10_rate_constant_per_s": {"rev-vdW-DF2": [2.0, 4.0, 5.4], "r²SCAN+rVV10": [0.3, 2.6, 4.2], "optB88-vdW": [3.3, 5.1, 6.3], "RPBE": [2.6, 4.5, 5.9], "range": [3.0, 2.5, 2.1], "range_without_RPBE": [3.0, 2.5, 2.1]}}}, "in_rev-vdW-DF2": {"apart": {"Ni(cyclo[CCHCHCHCH])(CH2CHCH2)*": "Ni to 1 Ni and 1 Si; C to 1 Si (×3)", "Ni(CH2CHCH2)*": "Ni to 3 Ni and 4 Si; C to 1 Si", "cyclo[CCHCHCHCH]*": "C to 1 Ni and 1 Si; C to 1 Si (×2)"}, "along_the_path": {"before": {"eV_against_the_top_on_the_structures_mesh": -0.09, "parting_Ni1–C10_Å": 2.03, "bonded": "Ni to 1 Ni and 2 Si; C to 1 Si (×3)"}, "top": {"eV_against_the_top_on_the_structures_mesh": 0.0, "parting_Ni1–C10_Å": 2.42, "bonded": "Ni to 1 Ni and 3 Si; C to 1 Si (×3)"}, "after": {"eV_against_the_top_on_the_structures_mesh": -0.91, "parting_Ni1–C10_Å": 3.51, "bonded": "Ni to 3 Ni and 4 Si; C to 1 Si (×3)"}}, "at_the_top": {"bonds_to_the_slab_Å": {"Ni1–Si(s)": [2.24, 2.31, 2.63], "Ni1–Ni(s)": [2.58], "C2–Si(s)": [1.92], "C10–Si(s)": [1.94], "C11–Si(s)": [1.98]}, "own_bonds_Å": {"Ni1–C5": 2.17, "C2–C5": 1.49, "Ni1–C7": 2.04, "C5–C7": 1.38, "C10–C11": 1.52, "C11–C13": 1.47, "C13–C15": 1.37, "C10–C17": 1.39, "C15–C17": 1.44}, "bader_charge_e": -1.75, "bader_charges_e": {"Ni1": 0.06, "C2": -0.61, "C5": -0.08, "C7": -0.12, "C10": -0.66, "C11": -0.54, "C13": -0.05, "C15": -0.04, "C17": -0.04}, "work_function_eV": {"clean": 4.74, "with_it": 4.13}, "d_band_centre_of_the_bonded_atoms_when_clean_eV": -2.67, "largest_move_of_a_slab_atom_Å": 0.38, "wavenumbers_cm-1": "105i 61 87 100 117 130 154 175 188 213 265 325 329 390 410 540 547 621 700 717 726 795 822 834 885 896 901 906 931 959 995 996 1037 1081 1082 1141 1163 1210 1241 1341 1361 1362 1391 1500 1509 2903 2925 2982 3024 3056 3086 3103 3108 3124", "structure_Å": "Ni1 0.00 0.00 1.12; C2 -2.39 1.68 1.96; H3 -2.69 2.71 2.19; H4 -3.15 0.99 2.36; C5 -1.02 1.37 2.46; H6 -0.33 2.21 2.51; C7 -0.66 0.17 3.04; H8 0.27 0.08 3.62; H9 -1.41 -0.61 3.22; C10 0.98 -2.13 1.72; C11 2.43 -1.68 1.82; H12 2.56 -0.59 1.93; C13 2.99 -2.44 2.95; H14 4.02 -2.34 3.31; C15 2.03 -3.28 3.45; H16 2.16 -3.99 4.27; C17 0.81 -3.08 2.72; H18 -0.10 -3.66 2.88; Si(s) -0.53 0.40 -1.43; Ni(s) 1.41 -0.68 -0.94; Si(s) -0.21 -2.03 0.19; Si(s) 1.41 1.46 0.03; Si(s) -2.42 1.49 0.05; Si(s) 3.26 -1.88 0.04"}}, "run_times": ["a search for a fragment's poses with the learned potential PET-MAD (126 atoms): 1,763 s on 16 vCPUs (AMD EPYC).", "a search for a step's saddles with the learned potential PET-MAD, 2 runs (126 atoms): 1,707 to 2,028 s each on 16 vCPUs (AMD EPYC).", "rev-vdW-DF2 search for a saddle and its ends in our DFT code, with the learned potential PET-MAD choosing the steps, 3 runs (126 atoms): 463 to 716 s each on 16 vCPUs (AMD EPYC).", "rev-vdW-DF2 relaxation of a slab in our DFT code (108 atoms): 33 s on 16 vCPUs (AMD EPYC).", "rev-vdW-DF2 single point on a slab in our DFT code, with a search for lower electronic states, 3 runs (108 to 126 atoms): 26 to 497 s each on 16 vCPUs (AMD EPYC).", "r²SCAN+rVV10 single point on a slab in our DFT code, with a search for lower electronic states, 2 runs (108 to 126 atoms): 154 to 182 s each on 16 vCPUs (AMD EPYC).", "optB88-vdW single point on a slab in our DFT code, with a search for lower electronic states, 2 runs (108 to 126 atoms): 47 to 114 s each on 16 vCPUs (AMD EPYC).", "RPBE single point on a slab in our DFT code, with a search for lower electronic states, 2 runs (108 to 126 atoms): 34 to 51 s each on 16 vCPUs (AMD EPYC).", "searches for saddles and their ends with a learned potential, and not DFT (126 atoms): 29 s on one shared H100.", "rev-vdW-DF2 force constants of an adsorbate by finite differences in our DFT code, 3 runs (126 atoms): 735 to 1,014 s each on 16 vCPUs (AMD EPYC)."]}